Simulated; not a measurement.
{"formula": "BaTiO3", "space_group": "C2/m", "property": "orbital make-up of the electronic states", "method": {"name": "r²SCAN, with Löwdin's projections of the states", "program": "our DFT code", "known_error": "In our tests on 61 crystals, our DFT code and VASP agreed within 0.05 eV on a centre and 1 point on a share nine times in ten, but another choice of orbitals often changes a share by 10 to 60% of itself, and typically moves a centre by 0.1 eV, or by 0.3 for an early metal's d and 0.7 for a metal's p."}, "notes": ["Our DFT code projects the states on free atoms' orbitals, made orthogonal by Löwdin's method, and our own script averages over energy, so counts and shares are approximate.", "A shell's centre is the mean energy of the middle 80% of its filled states, over all its element's atoms, and its marks are the means around their 10% and 90% points. Its count includes its share of the bonds, so a formally empty shell has one too.", "What a shell has below the lowest energy that is counted, as in the 2s bands of N, O and F, is left out, so its count can be short.", "Energies are from the valence-band top, and states are counted down to −12 eV, or −17 for Ba 5p. A shell may have gaps between its marks, so its centre is a mean and needn't be a level. Weight in a distant band can pull a mark far out, and the centre too.", "The shares of the highest filled and the lowest empty state are means over any states that are degenerate with them. Those within 0.3 eV can differ, since a flatter band nearby can outweigh that state.", "The rest of the states lies in shells that aren't named, such as most elements' outer s, or in no orbital, as between the atoms. Most metals' empty p shells aren't projected on, so their neighbours' counts and shares take in part of that weight.", "The empty d shell of Ba is projected on for the shares, and not for the counts.", "The d shell of Ba is wide enough to take in part of the neighbours' states, so its weight in the filled states can be too high.", "These states are calculated without spin–orbit coupling, which would split Ba 5p.", "The remaining notes are on the crystal's structure and ground state.", "The crystal lies 118 meV per atom above another structure of this formula, a measured one (COD 9016624) in space group R3m.", "In a wide-gap oxide of Ti, V, Nb, Ta, Mo or W, the gap in r²SCAN is typically 0 to 15% below the measured edge of absorption, by our tests."], "values": {"filled_shells": {"Ba 5p": {"electrons_per_atom": 5.9, "centre_eV": -10.51, "lower_mark_eV": -10.8, "upper_mark_eV": -9.8}, "Ti 3d": {"electrons_per_atom": 2.1, "centre_eV": -2.37, "lower_mark_eV": -3.7, "upper_mark_eV": -1.0}, "O 2p": {"electrons_per_atom": 5.1, "centre_eV": -1.59, "lower_mark_eV": -3.4, "upper_mark_eV": -0.3}}, "shares_within_0.3_eV_of_the_valence_band_top_percent": {"O 2p": 93, "Ti 3d": 3, "Ba 5d": 2, "the rest": 3}, "shares_within_0.3_eV_of_the_conduction_band_bottom_percent": {"Ti 3d": 78, "Ba 5d": 9, "O 2p": 9, "the rest": 4}, "shares_of_the_highest_filled_state_percent": {"O 2p": 94, "Ba 5d": 2, "Ti 3d": 2, "the rest": 2}, "shares_of_the_lowest_empty_state_percent": {"Ti 3d": 72, "Ba 5d": 17, "O 2p": 7, "the rest": 3}}, "structure": {"cell": {"a": 14.246, "b": 3.836, "c": 6.575, "beta": 113.73}, "sites": [["Ba", "4i", 0.105, 0, 0.2774], ["Ti", "4i", 0.3335, 0, 0.1622], ["O", "4i", 0.1906, 0, 0.9263], ["O", "4i", 0.3232, 0, 0.4232], ["O", "4i", 0.4593, 0, 0.1662]], "relaxed_in": "r²SCAN", "starting_structure": "a calculated one from the Alexandria database"}, "ground_state": {"method": "r²SCAN", "program": "our DFT code", "energy_above_hull_meV_per_atom": 118, "magnetic_order": "none"}, "notes_on_the_results": {"notes": ["The highest energy at which Ba 5p holds most of the states is −10.01 eV, and the next band begins 5.80 eV above that."]}, "run_times": {"this_property": ["Our DFT code, r²SCAN single point with density of states, 2 runs (10 atoms, 196 k-points, 2,025-point k-mesh for the density of states): 48 s each on 16 vCPUs (Intel Xeon).", "Of these, the runs added for the analysis of the shells (methods run: r²SCAN) used 13 vCPU-minutes.", "Of these, the runs added for the analysis of the band edges (methods run: r²SCAN) used 13 vCPU-minutes.", "A calculation may also rest on runs that weren't added for it."]}}